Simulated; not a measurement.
{"formula": "EuFe2Br8", "space_group": "C2/m", "property": "altermagnetism and spin splitting", "method": {"name": "r²SCAN+U+rVV10 (U = 2.5 eV on Fe)", "program": "dft", "known_error": "Its classing of a given order agreed with a second analysis for all 137 antiferromagnets in our tests, so it is as sure as the calculated order and structure."}, "notes": ["The remaining notes are on the crystal's structure and ground state.", "r²SCAN can make the volume of a compound of divalent Eu 5% too small.", "Going by its formulas, the lowest mixture of competing phases holds more trivalent Eu than the crystal does. r²SCAN binds that ion too weakly, and so puts the crystal too low against that mixture, by up to about 30 meV per atom.", "r²SCAN puts europium's filled 4f states too high, so the real gap may be much wider than r²SCAN's.", "r²SCAN+U+rVV10 can choose the wrong magnetic order, or give one to a crystal that really has none."], "caution": "The crystal's structure or ground state is in some doubt; see the notes after the results.", "values": {"is_altermagnet": false, "largest_spin_moment_within_a_sphere_μB": 6.67}, "structure": {"cell": {"a": 13.908, "b": 7.91, "c": 6.65, "beta": 95.82}, "sites": [["Eu", "2a", 0, 0, 0], ["Fe", "4i", 0.1825, 0, 0.6336], ["Br", "4i", 0.1809, 0, 0.2742], ["Br", "4i", 0.342, 0, 0.7682], ["Br", "8j", 0.094, 0.2387, 0.7386]], "relaxed_in": "r²SCAN+U+rVV10 (U = 2.5 eV on Fe)", "starting_structure": "a guess, made by putting other elements into another crystal's structure, and relaxing or resizing it with learned potentials"}, "ground_state": {"method": "r²SCAN+U+rVV10", "program": "dft", "energy_above_hull_meV_per_atom": 74, "magnetic_order": "antiferromagnetic"}, "notes_on_the_results": {"notes": ["In the calculated order, Fe spins are opposed in all of the Fe–Fe pairs at 4.80 Å and in none at 5.21 Å. In the calculated order, Eu spins are parallel out to 7.91 Å, and opposed in all of the Eu–Eu pairs at 8.00 Å and in all at 9.94 Å. The real crystal's pattern can be another.", "It isn't an altermagnet, since a translation takes one spin's atoms to the other's, which makes the two spins' bands the same at every k-point. None of the orders that were searched is one.", "The remaining notes are on the crystal's structure and ground state.", "The crystal's relaxation moved far from the starting structure."]}}